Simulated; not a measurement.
{"series": "Guests making the same hops into vacancies of amorphous W₂C, in which only the guest changes", "guest": "Pt", "host": "amorphous W₂C", "what": "One Pt atom on a site of W, hopping into a vacancy of that site's element beside it. A real glass needn't diffuse by vacancies, which can close up, above all when it's warm.", "method": "Plane-wave PAW DFT in our DFT code, in neutral cells at the host's own lattice, with a Gaussian smearing of 0.1 eV and no vibrational terms. r²SCAN relaxed the atoms to about 0.025 eV/Å, and ran climbing-image elastic bands to 0.06, at the one k-point (¼, ¼, ¼) and without the program's default test that a top has only one unstable direction. Its energies are single points with a search for lower electronic states, on a shifted 2×2×2 mesh, with a smooth cutoff centred on 570 eV, and are extrapolated to no smearing. PBEsol and RPBE have the same structures, scaled to the host's volume in that functional, with no relaxation or search of their own, so a very low barrier can come out negative. They start from r²SCAN's state, or for a foreign guest from V to Ni afresh, with a moment on it.", "search": "The learned potential PET-MAD-S 1.6 tried 24 random vacancies, each with up to three of its nearest like atoms. 24 stayed open at both ends of a hop with a barrier, and each took its easiest such hop. r²SCAN ran 12 of them for the host's own atom, and these are among those that it confirmed. So they aren't a fair sample of all its sites, and probably favour that atom over a guest. A guest starts from that atom's band. The potential also relaxed three bowed paths for it, and r²SCAN ran the lowest that went another way, if that was about as low. Other neighbours' hops, and the vacancy's way back round the guest, weren't tried.", "definitions": "The substitution energy is that of exchanging a host atom for the guest, with both elements as reservoirs. It and the binding count from any lower state to which the host relaxed once its atom was put back (host_settled_by_eV). A vacancy's formation energy is against its own element too. The binding is positive where the guest makes the vacancy cheaper to form. The barrier is the path's top over its start. The activation over the host's own atom is the guest's barrier, less that atom's on the same hop and less the binding. An element's reference is its crystal, relaxed in each functional: face-centred cubic Pt; body-centred cubic W. A rate is (kT/h) exp(−barrier/kT), with that prefactor assumed, for a guest that is already at the start. It ignores the hop back, and so is no rate of diffusion. Neighbours lie within 0.45 Å of the sum of the two covalent radii. Charges and volumes are Bader's, and are null where the program warned of unstable basins at or beside the guest, and for Be, whose charges proved erratic. Moments are Hirshfeld's, and in a host that is otherwise no magnet a small one on the cell alone may be an artefact. atoms_near lists those within 3.6 Å of the guest, by their x, y and z from it in Å. band is at the one k-point, and gives each image's distance of the guest from its start in Å, and its energy in eV. Of the other bands, an unfinished one was usually stopped as too high, so its top is no saddle, and one to no well ends under 0.05 eV below its top. band's_warnings are the program's own codes. estimated_change_at_a_relaxed_volume_eV comes from the pressures and the bulk modulus, and isn't included in any value.", "lab_check": "This sort of host hasn't been checked. In metallic glasses, changes between guests in the main method's mean activation over the host's own atom missed those in measured activation energies of diffusion by 105% of their size.", "known_errors": "Sites differ, and one guest's barriers in one host scatter by a median 60% of their mean. A missed path leaves a barrier too high. Twice as many bowed paths from another seed moved 48 barriers by a mean of 0.000 eV (0.0% of their mean size). Going from the one k-point to the mesh moved 1309 barriers of voids and vacancies by a mean of 0.05 eV (5% of their mean size), and a 3×3×3 mesh then moved 16 voids' barriers by a mean of 0.02 eV (1% of their mean size). VASP's r²SCAN, on the same structures, differed from 23 barriers by a mean of 0.005 eV (0.5% of their mean size). The test of a top's order left 13 voids' barriers unchanged, 12 of them in metallic glasses. Three more, in trial cells of nitrides, gave no comparison, as the repeat found a lower start. No larger cell was tried.", "the_host": {"cells": "3 periodic cells with no surface, chosen from four or five for a low energy and no strong Bragg peak, though so small a cell can be partly ordered or demixed. Learned potentials quenched them from the melt (NEP89, under 1 GPa, at about 200 and 800 K/ps). The learned PET-MAD-S 1.6 annealed each briefly and kept whichever of 510 or more local disturbances, swaps of unlike atoms among them, lowered it, and r²SCAN relaxed it to about zero stress. Such a glass can still settle further, and a deposited film can be more porous, less pure or crystalline.", "atoms_in_a_cell": {"C": 36, "W": 72}, "in_r²SCAN_without_spin": {"density_g_cm3": 16.52, "one_cell's_rough_bulk_modulus_GPa": 310, "states_at_the_Fermi_level_per_eV_and_atom": 0.44, "mean_Bader_charges_e": {"C": -1.6, "W": 0.8}}}, "over_the_hops": {"on_W_sites": {"substitution_energy_eV": {"count": 4, "mean": {"r²SCAN": 0.34, "PBEsol": 0.47, "RPBE": 0.35}, "r²SCAN's_range": [-0.2, 1.17], "r²SCAN's_standard_error": 0.33, "methods'_agreement_beyond_0.05_eV": {"on_each_member's_sign": {"agree": 3, "disagree": 0, "too_close_to_tell": 1}, "on_each_pair's_order": {"agree": 5, "disagree": 0, "too_close_to_tell": 1}}}, "binding_to_the_vacancy_eV": {"count": 1, "mean": {"r²SCAN": -0.82, "PBEsol": -0.78, "RPBE": -0.73}, "methods'_agreement_beyond_0.05_eV": {"on_each_member's_sign": {"agree": 1, "disagree": 0}}}, "barrier_eV": {"count": 1, "mean": {"r²SCAN": 1.12, "PBEsol": 0.95, "RPBE": 1.03}, "methods'_agreement_beyond_0.05_eV": {"on_each_member's_sign": {"agree": 1, "disagree": 0}}}, "activation_over_the_host's_own_atom_eV": {"count": 1, "mean": {"r²SCAN": 0.92, "PBEsol": 0.78, "RPBE": 0.79}, "methods'_agreement_beyond_0.05_eV": {"on_each_member's_sign": {"agree": 1, "disagree": 0}}}}}, "hops": [{"hop": 1, "cell": 2, "between_sites_of": "W", "no_barrier": "The guest hardly rests at its start, as its path rises by under 0.05 eV, on the band or in the single points.", "left_the_site": "With no vacancy beside it, the guest slid 1.2 Å off the site.", "no_binding": "The guest's places with and without the vacancy are 1.2 Å apart, so the difference between two sites might count as binding.", "substitution_energy_eV": {"r²SCAN": 0.53, "PBEsol": 0.83, "RPBE": 0.53}, "barrier_of_the_host's_own_atom_eV": {"r²SCAN": 1.32, "PBEsol": 1.24, "RPBE": 1.26}, "vacancy's_formation_energy_with_no_guest_eV": {"r²SCAN": 1.78, "PBEsol": 2.27, "RPBE": 1.76}, "in_r²SCAN": {"with_no_vacancy": {"distance_from_the_site_Å": 1.2, "neighbours": {"C": {"count": 2, "shortest_Å": 2.12, "mean_Å": 2.22}, "W": {"count": 9, "shortest_Å": 2.7, "mean_Å": 2.96}}, "charge_e": -0.48, "volume_Å³": 18.1, "moment_μB": 0.0}, "at_the_start": {"neighbours": {"C": {"count": 2, "shortest_Å": 2.06, "mean_Å": 2.09}, "W": {"count": 8, "shortest_Å": 2.81, "mean_Å": 3.02}}, "charge_e": -0.23, "volume_Å³": 19.9, "moment_μB": 0.0, "atoms_near": "C -0.52 -1.93 0.49; C -0.56 2.00 -0.44; W -2.44 1.04 -0.93; W -2.48 -1.32 0.33; W -0.15 1.47 -2.45; W 1.48 2.47 -0.16; C 2.56 -1.37 -0.81; C 0.51 -0.45 -2.96; W 1.39 -2.65 0.57; W 2.29 0.50 -2.10; W -1.67 -1.05 -2.56; W -0.78 -2.01 2.52; W 3.50 0.21 0.32"}}}, {"hop": 2, "cell": 2, "between_sites_of": "W", "barrier_eV": {"r²SCAN": 1.12, "PBEsol": 0.95, "RPBE": 1.03}, "end_over_start_eV": {"r²SCAN": -0.31, "PBEsol": -0.33, "RPBE": -0.23}, "substitution_energy_eV": {"r²SCAN": -0.2, "PBEsol": -0.04, "RPBE": -0.17}, "binding_to_the_vacancy_eV": {"r²SCAN": -0.82, "PBEsol": -0.78, "RPBE": -0.73}, "activation_over_the_host's_own_atom_eV": {"r²SCAN": 0.92, "PBEsol": 0.78, "RPBE": 0.79}, "barrier_of_the_host's_own_atom_eV": {"r²SCAN": 1.02, "PBEsol": 0.95, "RPBE": 0.97}, "vacancy's_formation_energy_with_no_guest_eV": {"r²SCAN": -0.14, "PBEsol": 0.26, "RPBE": -0.09}, "log10_of_the_hop's_rate_per_s": {"100 °C": {"r²SCAN": -2.2, "PBEsol": 0.1, "RPBE": -1.0, "spread": 2.3}, "400 °C": {"r²SCAN": 4.8, "PBEsol": 6.0, "RPBE": 5.5, "spread": 1.2}}, "in_r²SCAN": {"with_no_vacancy": {"distance_from_the_site_Å": 0.6, "neighbours": {"C": {"count": 1, "shortest_Å": 2.41, "mean_Å": 2.41}, "W": {"count": 9, "shortest_Å": 2.55, "mean_Å": 2.71}}, "charge_e": -1.11, "volume_Å³": 17.3, "moment_μB": 0.0}, "at_the_start": {"neighbours": {"C": {"count": 1, "shortest_Å": 2.24, "mean_Å": 2.24}, "W": {"count": 9, "shortest_Å": 2.61, "mean_Å": 2.82}}, "charge_e": -0.88, "volume_Å³": 18.3, "moment_μB": 0.0, "atoms_near": "C 2.23 0.10 0.05; W 1.13 -0.93 2.17; W 1.69 0.41 -2.01; W -0.52 2.37 -1.15; W -1.17 1.59 1.87; C -2.25 -1.36 -0.70; W -2.67 0.66 -0.52; C -0.33 -2.39 1.45; W -1.13 -0.68 -2.51; W 1.79 2.18 0.52; C 0.79 -1.49 -2.32; W -2.16 -1.31 1.44; C -0.07 3.06 0.91; W -1.05 -3.11 -0.45; C -3.06 0.71 1.62"}, "at_the_top": {"neighbours": {"C": {"count": 3, "shortest_Å": 2.08, "mean_Å": 2.16}, "W": {"count": 6, "shortest_Å": 2.6, "mean_Å": 2.84}}, "charge_e": -0.17, "volume_Å³": 17.4, "moment_μB": 0.0, "atoms_near": "C 0.37 -0.31 -2.03; C -0.66 -1.14 1.72; C 1.81 1.27 0.31; W 0.61 0.54 2.47; W -1.52 -2.16 -0.06; W 1.25 1.65 -1.69; C -2.66 -0.19 -0.49; W -1.55 0.62 -2.27; W -2.49 -0.12 1.63; W 0.83 -2.66 1.85; W 2.28 -1.19 -2.40; W -0.50 -2.13 -2.79; W -3.07 1.84 -0.25"}, "moving_most_across_the_top": "the guest", "at_the_end": {"neighbours": {"C": {"count": 2, "shortest_Å": 2.19, "mean_Å": 2.21}, "W": {"count": 8, "shortest_Å": 2.68, "mean_Å": 2.83}}, "charge_e": -0.73, "volume_Å³": 18.4, "moment_μB": 0.0}, "jump_Å": 2.6, "neighbours_left_behind": 6, "other_atoms_that_moved_over_1_Å": [], "band": [[0.0, 0.0], [0.4, 0.42], [0.8, 0.9], [1.3, 1.22], [1.7, 1.11], [2.1, 0.65], [2.4, 0.03], [2.6, -0.28], [2.6, -0.36]], "moved_with_spin": false, "rise_in_the_cell's_pressure_from_start_to_top_GPa": -0.35, "estimated_change_at_a_relaxed_volume_eV": {"barrier": -0.01}}}, {"hop": 3, "cell": 3, "between_sites_of": "W", "no_barrier": "The guest hardly rests at its start, as its path rises by under 0.05 eV, on the band or in the single points.", "no_binding": "The pair falls from its start with hardly any barrier, so that is no resting place.", "substitution_energy_eV": {"r²SCAN": -0.15, "PBEsol": -0.09, "RPBE": -0.1}, "barrier_of_the_host's_own_atom_eV": {"r²SCAN": 0.36, "PBEsol": 0.34, "RPBE": 0.36}, "vacancy's_formation_energy_with_no_guest_eV": {"r²SCAN": 1.84, "PBEsol": 2.07, "RPBE": 1.82}, "in_r²SCAN": {"with_no_vacancy": {"distance_from_the_site_Å": 0.1, "neighbours": {"C": {"count": 2, "shortest_Å": 2.15, "mean_Å": 2.17}, "W": {"count": 10, "shortest_Å": 2.55, "mean_Å": 2.95}}, "charge_e": -0.68, "volume_Å³": 18.4, "moment_μB": 0.0}, "at_the_start": {"neighbours": {"C": {"count": 2, "shortest_Å": 2.16, "mean_Å": 2.34}, "W": {"count": 8, "shortest_Å": 2.72, "mean_Å": 3.03}}, "charge_e": -0.46, "volume_Å³": 20.7, "moment_μB": 0.0, "atoms_near": "C -0.25 -0.20 -2.13; C 1.47 -2.01 0.43; W -1.46 -1.79 -1.44; W 1.98 -0.52 1.93; W 2.57 1.52 -0.06; C 1.82 1.56 1.88; W -2.36 -1.21 1.53; W -0.28 -2.84 1.17; W 2.72 -1.15 -0.96; W -1.52 1.52 -2.28; C -3.10 -0.88 -0.38; W 1.21 1.14 -2.94; C -1.97 2.55 1.11; W 0.88 3.22 -0.99; W -3.33 1.16 0.22"}}}, {"hop": 4, "cell": 3, "between_sites_of": "W", "no_barrier": "From both sites the guest relaxed to within 1 Å of one place, so it makes no hop between them.", "no_binding": "The guest's places with and without the vacancy are 2.4 Å apart, so the difference between two sites would count as binding.", "doubts": ["At the start, the guest lies over 1 Å from its place in the hop of the host's own atom."], "substitution_energy_eV": {"r²SCAN": 1.17, "PBEsol": 1.18, "RPBE": 1.12}, "barrier_of_the_host's_own_atom_eV": {"r²SCAN": 0.66, "PBEsol": 0.6, "RPBE": 0.65}, "vacancy's_formation_energy_with_no_guest_eV": {"r²SCAN": 0.94, "PBEsol": 1.28, "RPBE": 0.91}, "in_r²SCAN": {"with_no_vacancy": {"distance_from_the_site_Å": 0.3, "neighbours": {"C": {"count": 3, "shortest_Å": 2.2, "mean_Å": 2.28}, "W": {"count": 10, "shortest_Å": 2.61, "mean_Å": 2.93}}, "charge_e": -0.49, "volume_Å³": 16.7, "moment_μB": 0.0}, "at_the_start": {"neighbours": {"C": {"count": 2, "shortest_Å": 2.01, "mean_Å": 2.07}, "W": {"count": 8, "shortest_Å": 2.71, "mean_Å": 2.92}}, "charge_e": -0.47, "volume_Å³": 19.1, "moment_μB": 0.0, "atoms_near": "C 0.80 -1.53 1.05; C -1.07 0.27 -1.81; W -0.91 1.97 1.62; W 1.77 2.02 0.37; W -2.19 -1.35 -0.90; W 1.15 -0.13 2.59; W 0.45 1.62 -2.45; C 2.32 1.25 -1.48; W 0.88 -2.88 -0.58; W -0.22 -1.32 -2.87; W -1.04 -2.43 1.75; C 1.07 1.99 2.38; C -1.21 -3.07 -0.28; W -2.31 1.97 -1.76"}}}], "run_times": ["r²SCAN relaxations and elastic bands in our DFT code, for a hop into a vacancy, 4 runs (107 atoms): 27 to 54 s each on one H200.", "searches for lower electronic states, and single points in r²SCAN, PBEsol and RPBE, in our DFT code, 7 runs (107 to 108 atoms): 739 to 4,660 s each on 16 vCPUs (AMD EPYC, Intel Xeon).", "a search for paths on the learned potential PET-MAD-S 1.6, 4 runs (107 atoms): 393 to 480 s each on 4 vCPUs (AMD EPYC, Intel Xeon).", "r²SCAN relaxations and elastic bands in our DFT code, for a hop into a vacancy, 4 runs (107 atoms): 33 to 48 s each on one H100.", "searches for lower electronic states, and single points in r²SCAN, PBEsol and RPBE, in our DFT code, 8 runs (107 to 108 atoms): 35 to 108 s each on one H100.", "r²SCAN relaxations in our DFT code, of a guest on the host's site, 4 runs (108 atoms): 139 to 849 s each on 8 vCPUs (AMD EPYC, Intel Xeon).", "r²SCAN relaxation of an element's crystal in our DFT code, 2 runs (1 atoms): 10 to 20 s each on 8 vCPUs (AMD EPYC).", "PBEsol relaxation of an element's crystal in our DFT code, 2 runs (1 atoms): 7 to 20 s each on 8 vCPUs (AMD EPYC).", "RPBE relaxation of an element's crystal in our DFT code, 2 runs (1 atoms): 7 to 13 s each on 8 vCPUs (AMD EPYC)."]}